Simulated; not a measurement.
{"series": "Crystals in Im-3 with 1 La, 12 P and 4 X in the primitive cell: Hall coefficients", "what_changes": "the element X, and at times its site or the structure's type", "about": "These values are gathered from the members' own records, and the series may have further members that aren't given here. A pair of members is compared in the methods that have both. The methods disagree on it if two put it in opposite orders, each by more than any stated margin, and it's otherwise too close to tell if one is within that margin. Signs are counted likewise. A percentage is null where the mean size is within the margin. Agreement between methods doesn't show that they're right.", "quantities": [{"quantity": "the mean weak-field Hall coefficient at 295 K, for equal mean free paths, in 1e-10 m³/C", "methods_and_checks": ["Plane-wave PAW DFT, on perfect crystals at zero pressure, some of which may really be disordered, or stable only at another pressure or temperature. The main method is r²SCAN. Every method takes the main one's 0 K lattice. The transport is semiclassical, and the scattering isn't calculated: all states are assumed to have equal paths. The mean is a third of the Hall tensor's trace, and is negative for electrons. Our Hall coefficients missed their lab check, which was fixed beforehand for equal paths. In 15 nonmagnetic compounds at room temperature, two of them silicides and none an aluminide, the main method's differed from the measured ones by a median 59%, with one sign wrong, and 5 of 14 elements' signs were wrong too. For equal times the compounds' differed by 57%, with no sign wrong. With the phonons' own scattering they differed by 39%, with no sign wrong, in the 14 that gave a value. Most of the measurements are of films or were read off figures, and three doubtful ones were left out. Other studies of three of our worst misses, which we looked for only afterwards, differ from those used by up to tenfold and lie nearer to ours, so these figures may overstate our errors up to twofold."], "members": [{"member": "LaFe4P12 (Im-3)", "r²SCAN": 7.13, "PBEsol": 5.66, "LAK": 8.72, "HSE06": 2.24, "r²SCAN with spin–orbit coupling": 7.24}, {"member": "LaRu4P12 (Im-3)", "r²SCAN": 1.97, "PBEsol": 2.39, "LAK": 0.146, "HSE06": -1.49, "r²SCAN with spin–orbit coupling": 1.71}, {"member": "LaOs4P12 (Im-3)", "r²SCAN": 8.98, "PBEsol": 9.08, "LAK": 9.46, "HSE06": 8.67, "r²SCAN with spin–orbit coupling": 9.79}], "agreement": {"margin": 0.05, "all methods": {"on_each_member's_sign": {"agree": 2, "disagree": 1}, "on_each_pair's_order": {"agree": 3, "disagree": 0}}, "PBEsol against r²SCAN": {"on_each_member's_sign": {"agree": 3, "disagree": 0}, "on_each_pair's_order": {"agree": 3, "disagree": 0}, "mean_difference": -0.317, "mean_absolute_difference_as_percent_of_the_mean_size": 11.0, "mean_absolute_difference_in_changes_between_members_as_percent_of_their_mean_size": 27.0}, "LAK against r²SCAN": {"on_each_member's_sign": {"agree": 3, "disagree": 0}, "on_each_pair's_order": {"agree": 3, "disagree": 0}, "mean_difference": 0.082, "mean_absolute_difference_as_percent_of_the_mean_size": 21.5, "mean_absolute_difference_in_changes_between_members_as_percent_of_their_mean_size": 48.7}, "HSE06 against r²SCAN": {"on_each_member's_sign": {"agree": 2, "disagree": 1}, "on_each_pair's_order": {"agree": 3, "disagree": 0}, "mean_difference": -2.89, "mean_absolute_difference_as_percent_of_the_mean_size": 47.9, "mean_absolute_difference_in_changes_between_members_as_percent_of_their_mean_size": 65.3}, "r²SCAN with spin–orbit coupling against r²SCAN": {"on_each_member's_sign": {"agree": 3, "disagree": 0}, "on_each_pair's_order": {"agree": 3, "disagree": 0}, "mean_difference": 0.22, "mean_absolute_difference_as_percent_of_the_mean_size": 6.5, "mean_absolute_difference_in_changes_between_members_as_percent_of_their_mean_size": 15.3}}}, {"quantity": "the mean weak-field Hall coefficient at 295 K, for equal relaxation times, in 1e-10 m³/C", "methods_and_checks": ["Plane-wave PAW DFT, on perfect crystals at zero pressure, some of which may really be disordered, or stable only at another pressure or temperature. The main method is r²SCAN. Every method takes the main one's 0 K lattice. The transport is semiclassical, and the scattering isn't calculated: all states are assumed to have equal times. The mean is a third of the Hall tensor's trace, and is negative for electrons. Our Hall coefficients missed their lab check, which was fixed beforehand for equal paths. In 15 nonmagnetic compounds at room temperature, two of them silicides and none an aluminide, the main method's differed from the measured ones by a median 59%, with one sign wrong, and 5 of 14 elements' signs were wrong too. For equal times the compounds' differed by 57%, with no sign wrong. With the phonons' own scattering they differed by 39%, with no sign wrong, in the 14 that gave a value. Most of the measurements are of films or were read off figures, and three doubtful ones were left out. Other studies of three of our worst misses, which we looked for only afterwards, differ from those used by up to tenfold and lie nearer to ours, so these figures may overstate our errors up to twofold."], "members": [{"member": "LaFe4P12 (Im-3)", "r²SCAN": 10.8, "PBEsol": 10.2, "LAK": 11.8, "HSE06": 1.35, "r²SCAN with spin–orbit coupling": 11.0}, {"member": "LaRu4P12 (Im-3)", "r²SCAN": 4.03, "PBEsol": 7.53, "LAK": 1.59, "HSE06": 0.745, "r²SCAN with spin–orbit coupling": 3.72}, {"member": "LaOs4P12 (Im-3)", "r²SCAN": 14.9, "PBEsol": 15.1, "LAK": 15.6, "HSE06": 13.8, "r²SCAN with spin–orbit coupling": 16.9}], "agreement": {"margin": 0.05, "all methods": {"on_each_member's_sign": {"agree": 3, "disagree": 0}, "on_each_pair's_order": {"agree": 3, "disagree": 0}}, "PBEsol against r²SCAN": {"on_each_member's_sign": {"agree": 3, "disagree": 0}, "on_each_pair's_order": {"agree": 3, "disagree": 0}, "mean_difference": 1.03, "mean_absolute_difference_as_percent_of_the_mean_size": 14.5, "mean_absolute_difference_in_changes_between_members_as_percent_of_their_mean_size": 37.7}, "LAK against r²SCAN": {"on_each_member's_sign": {"agree": 3, "disagree": 0}, "on_each_pair's_order": {"agree": 3, "disagree": 0}, "mean_difference": -0.247, "mean_absolute_difference_as_percent_of_the_mean_size": 13.9, "mean_absolute_difference_in_changes_between_members_as_percent_of_their_mean_size": 31.6}, "HSE06 against r²SCAN": {"on_each_member's_sign": {"agree": 3, "disagree": 0}, "on_each_pair's_order": {"agree": 3, "disagree": 0}, "mean_difference": -4.61, "mean_absolute_difference_as_percent_of_the_mean_size": 46.5, "mean_absolute_difference_in_changes_between_members_as_percent_of_their_mean_size": 76.8}, "r²SCAN with spin–orbit coupling against r²SCAN": {"on_each_member's_sign": {"agree": 3, "disagree": 0}, "on_each_pair's_order": {"agree": 3, "disagree": 0}, "mean_difference": 0.63, "mean_absolute_difference_as_percent_of_the_mean_size": 8.4, "mean_absolute_difference_in_changes_between_members_as_percent_of_their_mean_size": 21.3}}}, {"quantity": "the transverse magnetoresistance at 295 K, in 10 T and for a path of 10 nm, in %", "methods_and_checks": ["Plane-wave PAW DFT, on perfect crystals at zero pressure, some of which may really be disordered, or stable only at another pressure or temperature. The main method is r²SCAN. Every method takes the main one's 0 K lattice. The transport is semiclassical, and the scattering isn't calculated: all states are assumed to have equal paths. It's a mean over three axes at right angles, and has no lab check."], "members": [{"member": "LaFe4P12 (Im-3)", "r²SCAN": 0.82, "PBEsol": 0.95, "LAK": 0.63, "HSE06": 0.53, "r²SCAN with spin–orbit coupling": 0.81}, {"member": "LaRu4P12 (Im-3)", "r²SCAN": 0.92, "PBEsol": 1.0, "LAK": 0.75, "HSE06": 0.65, "r²SCAN with spin–orbit coupling": 0.9}, {"member": "LaOs4P12 (Im-3)", "r²SCAN": 0.78, "PBEsol": 0.9, "LAK": 0.73, "HSE06": 0.73, "r²SCAN with spin–orbit coupling": 0.81}], "agreement": {"margin": 0.01, "all methods": {"on_each_member's_sign": {"agree": 3, "disagree": 0}, "on_each_pair's_order": {"agree": 1, "disagree": 2}}, "PBEsol against r²SCAN": {"on_each_member's_sign": {"agree": 3, "disagree": 0}, "on_each_pair's_order": {"agree": 3, "disagree": 0}, "mean_difference": 0.11, "mean_absolute_difference_as_percent_of_the_mean_size": 13.1, "mean_absolute_difference_in_changes_between_members_as_percent_of_their_mean_size": 35.7}, "LAK against r²SCAN": {"on_each_member's_sign": {"agree": 3, "disagree": 0}, "on_each_pair's_order": {"agree": 2, "disagree": 1}, "mean_difference": -0.137, "mean_absolute_difference_as_percent_of_the_mean_size": 16.3, "mean_absolute_difference_in_changes_between_members_as_percent_of_their_mean_size": 100.0}, "HSE06 against r²SCAN": {"on_each_member's_sign": {"agree": 3, "disagree": 0}, "on_each_pair's_order": {"agree": 1, "disagree": 2}, "mean_difference": -0.203, "mean_absolute_difference_as_percent_of_the_mean_size": 24.2, "mean_absolute_difference_in_changes_between_members_as_percent_of_their_mean_size": 171.4}, "r²SCAN with spin–orbit coupling against r²SCAN": {"on_each_member's_sign": {"agree": 3, "disagree": 0}, "on_each_pair's_order": {"agree": 2, "disagree": 0, "too_close_to_tell": 1}, "mean_difference": 0.0, "mean_absolute_difference_as_percent_of_the_mean_size": 2.4, "mean_absolute_difference_in_changes_between_members_as_percent_of_their_mean_size": 35.7}}}]}